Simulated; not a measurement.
{"formula": "BiCoF6", "space_group": "P-1", "property": "infrared spectrum", "method": {"name": "r²SCAN+U (U = 2.3 eV on Co), from the harmonic vibrations at Γ and the Born charges, with those charges from Berry phases, and with the electronic permittivity in HSE06", "program": "dft", "known_error": "In our tests of r²SCAN on 200 measured infrared and Raman lines of 41 crystals, half of the frequencies were within 1.6% and nine in ten within 7%, soft ones worst, but no intensity was compared with a measurement; none of those tests was on a magnet."}, "notes": ["In our tests HSE06's electronic permittivity was 5% below the measured one in MnO, and 7 to 25% below PBEsol+U's in four oxides.", "By symmetry, the optical modes are 9Ag, seen in Raman spectra alone; and 12Au, seen in infrared spectra alone.", "Only a few kinds of bond are examined in naming a mode's motion, so it may also stretch others.", "The lines are at their harmonic, transverse frequencies. Stability away from Γ wasn't calculated. Intensities are areas, averaged over directions and for a mole of the formula as it's written. A relative one has the largest as 100, and is null where symmetry forbids the line. Only the main shares of the kinetic energy are given.", "The values leave out spin–orbit coupling.", "The remaining notes are on the crystal's structure and ground state.", "In our tests on five chlorides and bromides, the gap in r²SCAN with a U was up to 1.5 eV too narrow. We have tested no fluoride, whose gap may be several eV too narrow.", "r²SCAN+U can choose the wrong magnetic order, or give one to a crystal that really has none.", "With a U, an order of the d orbitals can distort a crystal far more than it really does."], "caution": "Some of these results are doubtful; see the notes after them.", "values": {"infrared_active_lines": 12, "strongest_line_cm-1": 431, "its_intensity_km_per_mol": 881, "total_intensity_km_per_mol": 3954, "highest_polar_longitudinal_frequency_cm-1": 598, "lines": [{"frequency_cm-1": 94, "symmetry": "Au", "relative_intensity": 13, "raman_active": false, "kinetic_energy": "F 68%, Bi 26%"}, {"frequency_cm-1": 101, "symmetry": "Au", "relative_intensity": 14, "raman_active": false, "kinetic_energy": "F 73%, Bi 23%"}, {"frequency_cm-1": 112, "symmetry": "Au", "relative_intensity": 7, "raman_active": false, "kinetic_energy": "F 68%, Bi 26%"}, {"frequency_cm-1": 114, "symmetry": "Ag", "relative_intensity": null, "raman_active": true, "kinetic_energy": "F 100%", "motion": "turns CoF₆ groups"}, {"frequency_cm-1": 116, "symmetry": "Ag", "relative_intensity": null, "raman_active": true, "kinetic_energy": "F 100%", "motion": "turns CoF₆ groups"}, {"frequency_cm-1": 154, "symmetry": "Au", "relative_intensity": 13, "raman_active": false, "kinetic_energy": "F 63%, Co 19%, Bi 17%", "motion": "bends CoF₆ groups"}, {"frequency_cm-1": 162, "symmetry": "Au", "relative_intensity": 9, "raman_active": false, "kinetic_energy": "F 71%, Co 16%", "motion": "bends CoF₆ groups"}, {"frequency_cm-1": 195, "symmetry": "Ag", "relative_intensity": null, "raman_active": true, "kinetic_energy": "F 100%", "motion": "stretches Co–F antisymmetrically"}, {"frequency_cm-1": 200, "symmetry": "Au", "relative_intensity": 49, "raman_active": false, "kinetic_energy": "F 87%", "motion": "bends CoF₆ groups"}, {"frequency_cm-1": 210, "symmetry": "Ag", "relative_intensity": null, "raman_active": true, "kinetic_energy": "F 100%", "motion": "turns CoF₆ groups"}, {"frequency_cm-1": 254, "symmetry": "Ag", "relative_intensity": null, "raman_active": true, "kinetic_energy": "F 100%", "motion": "bends CoF₆ groups"}, {"frequency_cm-1": 263, "symmetry": "Au", "relative_intensity": 13, "raman_active": false, "kinetic_energy": "F 55%, Co 35%", "motion": "bends CoF₆ groups"}, {"frequency_cm-1": 266, "symmetry": "Ag", "relative_intensity": null, "raman_active": true, "kinetic_energy": "F 100%", "motion": "bends CoF₆ groups"}, {"frequency_cm-1": 279, "symmetry": "Au", "relative_intensity": 32, "raman_active": false, "kinetic_energy": "F 73%, Co 21%", "motion": "bends CoF₆ groups"}, {"frequency_cm-1": 290, "symmetry": "Au", "relative_intensity": 32, "raman_active": false, "kinetic_energy": "F 70%, Co 24%", "motion": "bends CoF₆ groups"}, {"frequency_cm-1": 293, "symmetry": "Ag", "relative_intensity": null, "raman_active": true, "kinetic_energy": "F 100%", "motion": "bends CoF₆ groups"}, {"frequency_cm-1": 391, "symmetry": "Au", "relative_intensity": 87, "raman_active": false, "kinetic_energy": "F 62%, Co 38%", "motion": "stretches Co–F antisymmetrically"}, {"frequency_cm-1": 396, "symmetry": "Au", "relative_intensity": 81, "raman_active": false, "kinetic_energy": "F 61%, Co 38%", "motion": "stretches Co–F antisymmetrically"}, {"frequency_cm-1": 415, "symmetry": "Ag", "relative_intensity": null, "raman_active": true, "kinetic_energy": "F 100%", "motion": "stretches Co–F antisymmetrically"}, {"frequency_cm-1": 431, "symmetry": "Au", "relative_intensity": 100, "raman_active": false, "kinetic_energy": "F 60%, Co 40%", "motion": "stretches Co–F antisymmetrically"}, {"frequency_cm-1": 554, "symmetry": "Ag", "relative_intensity": null, "raman_active": true, "kinetic_energy": "F 100%", "motion": "stretches Co–F symmetrically"}]}, "structure": {"cell": {"a": 5.222, "b": 5.241, "c": 5.745, "alpha": 63.33, "beta": 63.3, "gamma": 60.85}, "sites": [["Bi", "1a", 0, 0, 0], ["Co", "1h", 0.5, 0.5, 0.5], ["F", "2i", 0.1308, 0.4212, 0.7293], ["F", "2i", 0.2794, 0.8718, 0.2689], ["F", "2i", 0.4158, 0.7186, 0.7319]], "relaxed_in": "r²SCAN+U (U = 2.3 eV on Co)", "starting_structure": "a calculated one, made by putting other elements into a structure from the Materials Project or the Crystallography Open Database and relaxing it with the learned potential PET-OMat"}, "ground_state": {"method": "r²SCAN+U", "program": "dft", "energy_above_hull_meV_per_atom": 51, "magnetic_order": "antiferromagnetic"}, "notes_on_the_results": {"notes": ["The second strongest line, at 391 cm⁻¹, is 87% as strong as the strongest, so a small error could make them change places.", "The Born charges, as means over directions and each element's atoms, are 4.58 for Bi, 3.81 for Co and −1.40 for F. A line's dipole needn't follow from the mean Born charges, since their principal values run from −3.02 to −0.55 for F.", "The remaining notes are on the crystal's structure and ground state.", "The crystal's relaxation began in space group R-3 with 8 atoms in the primitive cell, and didn't keep that symmetry."]}, "run_times": {"this_property": ["r²SCAN+U finite-difference Γ-point phonons with their ground state (16 atoms, 75 k-points, spin-polarised): 8.8 min on 16 vCPUs (AMD EPYC).", "r²SCAN+U single point with Berry-phase polarisation, 25 runs (16 atoms, 120 k-points, spin-polarised): 13 to 56 s each on 16 vCPUs (AMD EPYC), summing to 16 min.", "HSE06 single point, with its SCF unconverged (16 atoms, 18 k-points, spin-polarised): 58 s on 16 vCPUs (AMD EPYC).", "HSE06 single point (16 atoms, 18 k-points, spin-polarised): 10 min on 16 vCPUs (AMD EPYC).", "HSE06 DFPT permittivity and Born charges with their ground state (16 atoms, 18 k-points, further k-points of its own for the field's response, spin-polarised): 8.2 min on 16 vCPUs (AMD EPYC).", "Together these used 12 vCPU-hours."]}}